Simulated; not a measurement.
{"formula": "K2YNpSe4", "space_group": "P2/m", "property": "orbital make-up of the electronic states", "method": {"name": "r²SCAN+rVV10, with Löwdin's projections of the states", "program": "our DFT code", "known_error": "In our tests on 61 crystals, our DFT code and VASP agreed within 0.05 eV on a centre and 1 point on a share nine times in ten, but another choice of orbitals often changes a share by 10 to 60% of itself, and typically moves a centre by 0.1 eV, or by 0.3 for an early metal's d and 0.7 for a metal's p."}, "notes": ["Our DFT code projects the states on free atoms' orbitals, made orthogonal by Löwdin's method, and our own script averages over energy, so counts and shares are approximate.", "A shell's centre is the mean energy of the middle 80% of its filled states, over all its element's atoms, and its marks are the means around their 10% and 90% points. Its count includes its share of the bonds, so a formally empty shell has one too.", "Energies are from the valence-band top, and states are counted down to −12 eV, or −17 for K 3p, Y 4d, Np 6d and Se 4p. A shell may have gaps between its marks, so its centre is a mean and needn't be a level. Weight in a distant band can pull a mark far out, and the centre too.", "In reality the 5f states of Np are much changed by spin–orbit coupling and by correlation, which are left out, so their figures are only a rough guide.", "The shares of the highest filled and the lowest empty state are means over any states that are degenerate with them. Those within 0.3 eV can differ, since a flatter band nearby can outweigh that state.", "The rest of the states lies in shells that aren't named, such as most elements' outer s, or in no orbital, as between the atoms. Most metals' empty p shells aren't projected on, so their neighbours' counts and shares take in part of that weight.", "The d shells of Y and Np are wide enough to take in part of the neighbours' states, so their weight in the filled states can be too high.", "These states are calculated without spin–orbit coupling, which would split Se 4p, and could mix or swap the make-up of the band edges.", "The remaining notes are on the crystal's structure and ground state.", "A partly filled 5f shell has several states in r²SCAN, and a calculation can end in one that is up to 0.1 eV per atom above the lowest, with another gap and another ranking of the magnetic orders.", "The ground state's moments on neptunium are the spins alone, without the orbital moments that spin–orbit coupling brings. The real moments on neptunium, and their order, may be quite different, or they may vanish.", "r²SCAN puts the filled 5f levels of neptunium too high and the empty ones too low, so the real gap may be much wider than r²SCAN's.", "The ground state's two gaps alone don't show whether spin–orbit coupling has inverted the bands.", "With spin–orbit coupling a gap in r²SCAN+rVV10 is usually too narrow, unless the bands are inverted, so it needn't be nearer the real one than the gap without.", "r²SCAN+rVV10 can choose the wrong magnetic order, or give one to a crystal that really has none."], "caution": "The crystal's structure or ground state is in some doubt; see the notes after the results.", "structure": {"cell": {"a": 7.346, "b": 4.241, "c": 7.948, "beta": 107.98}, "sites": [["K", "1a", 0, 0, 0], ["K", "1e", 0.5, 0.5, 0], ["Y", "1f", 0, 0.5, 0.5], ["Np", "1g", 0.5, 0, 0.5], ["Se", "2m", 0.2307, 0, 0.7093], ["Se", "2n", 0.257, 0.5, 0.2885]], "relaxed_in": "r²SCAN+rVV10", "starting_structure": "a calculated one from the Alexandria database"}, "values": {"filled_shells": {"K 3p": {"electrons_per_atom": 6.0, "centre_eV": -14.56, "lower_mark_eV": -14.7, "upper_mark_eV": -14.3}, "Y 4d": {"electrons_per_atom": 1.7, "centre_eV": null, "lower_mark_eV": null, "upper_mark_eV": -2.5}, "Np 6d": {"electrons_per_atom": 1.9, "centre_eV": null, "lower_mark_eV": null, "upper_mark_eV": -2.6}, "Np 5f": {"electrons_per_atom": 4.2, "centre_eV": -0.7, "lower_mark_eV": -2.0, "upper_mark_eV": -0.4}, "Se 4p": {"electrons_per_atom": 4.8, "centre_eV": -2.98, "lower_mark_eV": -4.1, "upper_mark_eV": -2.1}}, "shares_within_0.3_eV_of_the_valence_band_top_percent": {"Np 5f": 77, "Se 4p": 17, "Np 6d": 3, "Y 4d": 1, "the rest": 1}, "shares_within_0.3_eV_of_the_conduction_band_bottom_percent": {"Np 6d": 34, "Y 4d": 34, "Np 5f": 10, "Se 4p": 8, "the rest": 14}, "shares_of_the_highest_filled_state_percent": {"Np 5f": 76, "Se 4p": 23, "the rest": 1}, "shares_of_the_lowest_empty_state_percent": {"Np 6d": 43, "Y 4d": 34, "Se 4p": 8, "the rest": 15}, "other_spins_edge_below_the_valence_band_top_eV": 1.65, "other_spins_edge_above_the_conduction_band_bottom_eV": 0.23, "top_and_bottom_have_opposite_spins": false}, "ground_state": {"method": "r²SCAN+rVV10", "program": "our DFT code", "energy_above_hull_meV_per_atom": 3, "magnetic_order": "ferromagnetic", "kind_of_order_is_decided_in_this_method": false}, "notes_on_the_results": {"notes": ["Part of Y 4d lies far down, among the s bands, which pull its lower mark down to −11.4 eV, and can pull its centre too, which comes out at −3.90 eV, so neither is given as a value.", "Part of Np 6d lies far down, among the s bands, which pull its lower mark down to −13.0 eV, and can pull its centre too, which comes out at −4.46 eV, so neither is given as a value.", "The highest energy at which K 3p holds most of the states is −14.36 eV, and the next band begins 0.75 eV above that.", "The remaining notes are on the crystal's structure and ground state.", "The magnetic order is undecided, since the lowest states are too close to rank with confidence.", "The gap depends on the order: in r²SCAN+rVV10 and on the same k-points, another state, with opposed spins and no net moment, has a gap that is 0.36 eV wider."]}, "run_times": {"this_property": ["Our DFT code, r²SCAN+rVV10 single point with density of states (8 atoms, 140 k-points, 832-point k-mesh for the density of states, spin-polarised): 2.4 min on 16 vCPUs (Intel Xeon)."]}}